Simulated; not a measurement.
{"formula": "PbAlO(BO3)", "space_group": "Pnma", "property": "lattice thermal conductivity", "of": {"temperature_K": 300}, "method": {"name": "the phonons' Boltzmann equation with three-phonon, four-phonon and isotope scattering, and wave-like tunnelling between branches, on forces from r²SCAN", "program": "The DFT code, phono3py 4.13 and FourPhonon 1.3, with our own scripts for the force constants", "known_error": "In our test of r²SCAN near 300 K on 44 crystals that are bonded in three dimensions, it lay typically 13% above single crystals' measured values and 50% above polycrystals', and one in ten was off by a factor of 2."}, "notes": ["The conductivity is a mean over directions, for the perfect lattice as it is at 0 K, whether or not that survives to this temperature.", "The force constants were fitted to the forces in 50 randomly displaced supercells, with Born charges found by perturbation theory with r²SCAN.", "The strongest bonds set the cubic forces' share, which says little of a loosely held atom.", "The carriers' medians are weighted by the heat that each mode carries, and that of the free path needn't be the product of the other two. These medians follow whichever modes still carry the heat, so more scattering can raise them.", "Branches are counted from the lowest at each wavevector.", "The phonons' mesh has 175 wavevectors, and a listed mode's share of the heat is that of all its equivalent wavevectors together. The modes nearest Γ also stand for the longer waves that the mesh misses, so their shares, and those of the lowest frequencies, depend on the mesh.", "Tunnelling between branches is in the conductivity, and is left out of the shares of the heat and of the medians.", "Wavevectors q are in the reciprocal axes of the conventional cell.", "The vibrations are calculated without spin–orbit coupling, which can shift them with such heavy atoms.", "The remaining notes are on the crystal's structure and ground state.", "The gap in r²SCAN is typically 20 to 30% too narrow, by our tests.", "With spin–orbit coupling a gap in r²SCAN is usually too narrow, so it needn't be nearer the real one than the gap without."], "structure": {"cell": {"a": 7.026, "b": 5.747, "c": 8.044}, "sites": [["Pb", "4c", 0.0688, 0.25, 0.362], ["Al", "4a", 0, 0, 0], ["B", "4c", 0.271, 0.25, 0.7571], ["O", "4c", 0.1642, 0.25, 0.9005], ["O", "4c", 0.4022, 0.25, 0.3888], ["O", "8d", 0.1729, 0.5437, 0.1842]], "relaxed_in": "r²SCAN", "starting_structure": "a measured one from the Crystallography Open Database"}, "values": {"conductivity_W_per_m_K": 5.1, "conductivity_by_axis_W_per_m_K": {"a": 4.0, "b": 6.6, "c": 4.6}, "isotopically_pure_conductivity_W_per_m_K": 5.1, "conductivity_in_100_nm_grains_W_per_m_K": 3.6, "conductivity_by_axis_within_one_100_nm_grain_W_per_m_K": {"a": 2.8, "b": 4.7, "c": 3.2}, "frequency_below_which_heat_is_carried_in_100_nm_grains_cm-1": {"50%": 63, "90%": 355}, "percent_of_heat_by_the_lowest_three_branches_in_100_nm_grains": 50, "lattice_thermal_diffusivity_mm2_per_s": 2.2, "isochoric_heat_capacity_MJ_per_m3_K": 2.32, "heat_carriers": {"median_free_path_nm": 42, "median_speed_km_per_s": 2.3, "median_lifetime_ps": 19, "percent_of_heat_capacity_that_carries_half_the_heat": 1.0}, "frequency_below_which_heat_is_carried_cm-1": {"50%": 51, "90%": 298}, "percent_of_heat_by_frequency_cm-1": {"0 to 50": 49, "50 to 100": 28, "100 to 150": 4, "150 to 200": 4, "200 to 250": 2, "250 to 300": 3, "300 to 350": 3, "350 to 400": 2, "400 to 450": 1, "over 450": 4}, "percent_of_heat_by_branch": {"1": 29, "2": 23, "3": 13, "4": 4, "5": 2, "6": 2, "7 to 84": 29}, "modes_that_carry_the_most_heat": [{"branch": 1, "at": "q = (1/5, 1/7, 1/5)", "equivalent_wavevectors": 8, "frequency_cm-1": 33, "speed_km_per_s": 2.6, "lifetime_ps": 35, "percent_of_heat": 4.3}, {"branch": 2, "at": "q = (0, 1/7, 1/5)", "equivalent_wavevectors": 4, "frequency_cm-1": 35, "speed_km_per_s": 2.5, "lifetime_ps": 61, "percent_of_heat": 3.6}, {"branch": 3, "at": "q = (0, 0, 1/5)", "equivalent_wavevectors": 2, "frequency_cm-1": 39, "speed_km_per_s": 4.4, "lifetime_ps": 30, "percent_of_heat": 3.1}, {"branch": 2, "at": "q = (0, 1/7, 0)", "equivalent_wavevectors": 2, "frequency_cm-1": 32, "speed_km_per_s": 3.7, "lifetime_ps": 40, "percent_of_heat": 3.0}, {"branch": 1, "at": "q = (1/5, 0, 0)", "equivalent_wavevectors": 2, "frequency_cm-1": 29, "speed_km_per_s": 2.7, "lifetime_ps": 62, "percent_of_heat": 2.9}, {"branch": 2, "at": "q = (0, 0, 1/5)", "equivalent_wavevectors": 2, "frequency_cm-1": 30, "speed_km_per_s": 3.3, "lifetime_ps": 44, "percent_of_heat": 2.5}, {"branch": 1, "at": "q = (0, 1/7, 0)", "equivalent_wavevectors": 2, "frequency_cm-1": 24, "speed_km_per_s": 2.6, "lifetime_ps": 66, "percent_of_heat": 2.5}, {"branch": 1, "at": "q = (1/5, 1/7, 0)", "equivalent_wavevectors": 4, "frequency_cm-1": 32, "speed_km_per_s": 2.2, "lifetime_ps": 49, "percent_of_heat": 2.4}], "heat_capacity_weighted_anharmonic_linewidth_percent_of_frequency": 1.7, "cubic_forces_at_classical_thermal_displacements_percent_of_harmonic": 12, "four_phonon_percent_of_heat_carrying_phonons_scattering": 4, "tunnelling_percent_of_conductivity": 9}, "ground_state": {"method": "r²SCAN", "program": "dft", "energy_above_hull_meV_per_atom": 0, "magnetic_order": "none"}, "notes_on_the_results": {"notes": ["The conductivity would be 4% higher without four-phonon scattering, and 1% lower in the relaxation-time approximation.", "Our own correction for the longest sound waves, which phono3py's mesh samples poorly, gives 15% of the conductivity.", "The grains' walls are taken to scatter every phonon. The conductivity in grains includes 0.44 W/(m K) of tunnelling, which was calculated again with the walls' scattering added to the modes' widths. The values by axis within one grain include tunnelling.", "Tunnelling isn't calculated again for the mean values without four-phonon scattering and with one isotope of each element, but is held at 0.43 W/(m K).", "By the fitted force constants, the lowest optical mode at Γ is 59 cm⁻¹, moving the atoms mostly along a, with 97% of its kinetic energy on Pb; and the lowest mode of the waves that double the cell, at q = (1/2, 0, 1/2), is 46 cm⁻¹, with 72% of its kinetic energy on Pb and 17% on O. A mode can be low because its atoms are heavy, so these shares needn't show which atom is held most loosely.", "A separate calculation of its harmonic spectrum, by frozen waves, found no imaginary mode at its own wavevectors."]}, "run_times": {"this_property": ["Drawing of randomly displaced supercells: 3 s on 4 vCPUs (AMD EPYC).", "r²SCAN single point, 54 runs: from 8 s (112 atoms, 2 k-points) to 35 s (140 atoms, 2×2×2 k-mesh) on 16 vCPUs (AMD EPYC), summing to 14 min.", "r²SCAN DFPT permittivity and Born charges with their ground state (28 atoms, 36 k-points, further k-points of its own for the field's response): 15 s on 16 vCPUs (AMD EPYC).", "phono3py and FourPhonon, phonon Boltzmann transport with three-phonon scattering and randomly sampled four-phonon processes, after a fit of force constants to given forces (28 atoms, 175 three-phonon q-points): 6.4 min on 16 vCPUs (AMD EPYC).", "Together these used 5.5 vCPU-hours."]}}